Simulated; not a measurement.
{"formula": "CsKC4N6", "space_group": "C2/c", "property": "refractive index and optical absorption", "method": {"name": "r²SCAN by independent particles, moved to HSE06's gap, without excitons, local fields, phonons or spin–orbit coupling", "program": "dft", "known_error": "In our tests on 54 crystals with direct gaps over 1.2 eV, it missed the refractive index measured below the gap by 3% on average, while Abbe numbers were about a quarter too high, and absorption near the edge was often only half the measured."}, "notes": ["Local fields, which are strong in a molecule or a molecular ion, would lower the index most along its bonds, and can halve the birefringence.", "The remaining notes are on the crystal's structure and ground state.", "The gap in r²SCAN is typically 20 to 30% too narrow, by our tests."], "values": {"refractive_index_at_long_wavelengths": 1.65, "electronic_permittivity": 2.73, "refractive_index_at_589_nm": 1.68, "refractive_index_at_589_nm_by_polarisation": {"along b": 1.56, "at 10° from c": 1.61, "nearly perpendicular to the bc plane": 1.84}, "birefringence_at_long_wavelengths": 0.259, "birefringence_at_589_nm": 0.28, "abbe_number": 35, "onset_of_direct_absorption_at_1_per_μm_eV": 6.19, "onset_above_band_gap_eV": 0.57, "onset_of_direct_absorption_at_10_per_μm_eV": 6.49, "direct_absorption_at_589_nm_per_μm": 0, "efficiency_of_an_ideal_solar_cell_0.5_μm_thick_by_direct_absorption_percent": 0.0}, "structure": {"cell": {"a": 13.958, "b": 9.933, "c": 14.553, "beta": 117.99}, "sites": [["Cs", "8f", 0.1869, 0.0685, 0.4159], ["K", "8f", 0.0459, 0.2496, 0.6319], ["C", "8f", 0.0169, 0.4015, 0.1092], ["C", "8f", 0.1114, 0.0959, 0.1231], ["C", "8f", 0.1735, 0.3905, 0.2617], ["C", "8f", 0.2458, 0.3024, 0.8855], ["N", "8f", 0.0637, 0.0372, 0.1587], ["N", "8f", 0.0636, 0.3615, 0.4598], ["N", "8f", 0.1043, 0.4571, 0.181], ["N", "8f", 0.1534, 0.1611, 0.0736], ["N", "8f", 0.1569, 0.2642, 0.8577], ["N", "8f", 0.2419, 0.3401, 0.3366]], "relaxed_in": "r²SCAN", "starting_structure": "a calculated one from the Materials Cloud three-dimensional crystals database, as copied in the data set Massive Atomic Diversity"}, "ground_state": {"method": "r²SCAN", "program": "dft", "energy_above_hull_meV_per_atom": 124, "magnetic_order": "none"}, "notes_on_the_results": {"notes": ["Every transition is moved up by 0.80 eV, which makes the least direct gap 5.63 eV, as in HSE06. That is also its band gap, to within 0.02 eV.", "The transition across r²SCAN's least direct gap, at Γ, is forbidden or nearly so: its Kane energy 2|p|²/m is under 0.01 eV. The first transition at that point whose mean Kane energy is 1 eV or more lies 0.97 eV higher.", "Direct absorption that is under 1 per μm, but can still matter in a thick piece, begins at the least direct gap of 5.63 eV.", "Some polarisation reaches 1 per μm at 6.02 eV, and at 6.30 eV all of them do, a spread of 0.28 eV. The first polarisation lies at 3° from a and the last along b, 90° apart.", "Up to 13 eV, the mean ε₂, smoothed by 0.1 eV, has peaks of 7.4 at 6.9 eV, 3.6 at 7.8 eV and 2.3 at 9.6 eV.", "The onsets share the error of HSE06's gap. In our tests on crystals other than halides to which it gave 4 to 6 eV, HSE06 missed 14 measured band gaps by 0.4 eV on average, nearly always too narrow, and 28 edges of absorption by as much, either way."]}, "run_times": {"this_property": ["HSE06 single point with band energies (48 atoms, 9 k-points, bands at 6 k-points): 35 s on 32 vCPUs (AMD EPYC).", "r²SCAN single point with independent-particle optics (48 atoms, 24 k-points, 302 bands, k·p interpolation between the k-points): 63 s on 16 vCPUs (AMD EPYC).", "r²SCAN single point with independent-particle optics (48 atoms, 24 k-points, 1 k-point for the optics, 104 empty bands): 36 s on 16 vCPUs (AMD EPYC).", "Together these used 45 vCPU-minutes."]}}